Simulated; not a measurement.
{"what": "The passage of one Cr atom through monolayer 1T-PtS₂ with one S vacancy in the upper face.", "series": ["Metals through monolayer 1T-PtS₂ with one S vacancy in the upper face (the metal changes)", "Cr through openings in monolayer 1T-PtS₂ (the opening changes)", "Cr through sheets with one chalcogen vacancy in the upper face (the sheet changes)"], "method": "Plane-wave PAW DFT in our DFT code, with a smooth cutoff about 570 eV, Gaussian smearing of 0.01 eV, a dipole correction and a search for lower electronic states at each minimum and top. Structures, and every value that names no other method, are from r²SCAN+rVV10 on Γ alone, at its own lattice constant. The values of HSE06+rVV10, rev-vdW-DF2, RPBE are single points at those structures, and not their own minima or saddles. HSE06's rVV10 has our DFT code's own fitted damping. RPBE has no dispersion. Each value under energies includes the change that r²SCAN+rVV10 gave on a Γ-centred 3×3 k-mesh. The periodic cell is neutral, with one guest, and the sheet free-standing, with no substrate, metal film or field. Energies are static, with no zero-point or thermal terms, and with collinear spin and no spin–orbit coupling.", "search": "The learned potential PET-MAD-S 1.6 proposed the structures: it dropped the atom on up to ten spots of each face (or of one, where they're alike) and put it at 16 random places in the sheet, all within 2.6 Å of the defect's middle, and relaxed 13 ways through, of which 3 had their minima relaxed in DFT. The minima and tops given here were then relaxed in r²SCAN+rVV10, with every atom free and the cell fixed, the tops by a climbing elastic band. The atom was also dropped into the widest channel, and straight over the potential's best landing, in r²SCAN+rVV10 itself. The path is the lowest over all those hops, which may be joined through copies by symmetry. Hops that looked far lower than the highest weren't climbed. No path was tried on which the atom stays behind in place of one of the sheet's, so a lower route may exist.", "lab_check": "The barriers are unchecked, as we found no measured one for a metal's passage through a known opening. Against related measurements, mostly on supported sheets or bulk crystals, r²SCAN+rVV10 missed two of our marks. Taking a top under the free atom's energy plus 0.3 eV as passable, it gave 4 of 5 reported outcomes (3 of them inferred with DFT's help), but not the only one that was blocked, Au at bilayer silica. For K on graphene it gave a binding 46% (0.46 eV) stronger, and a height just over 7% lower, than those on graphite, against marks of 25% and 7%. It met our marks on 6 bond lengths in graphene's holes (1.2% off on average; 4 are EXAFS fits of N-doped carbon powders) and on adatoms' sites and magnetism (5 of 6 right, but not Co's site).", "known_errors": "The search can miss a lower path or minimum. A second one, with other random starts and twice the effort, moved 5 of 58 random cases' barriers by over 0.1 eV: one down by 0.4 eV (53%), and four up by 8 to 14%. Another learned potential led DFT to a barrier over 0.1 eV lower in 2 of 27 (by 4 to 5%), and to such a deeper minimum in 1 of 28 (by 7% of its binding). Cells about twice as large moved 10 barriers by 0.05 eV on average (1.5% of their mean, but 45% of the smallest), and their binding energies by up to 7%, though the cases that depend most on the k-mesh weren't among them. In 4 cases VASP, on the same structures, differed by up to 0.02 eV in the barrier (at most 8%) and up to 0.13 eV in the binding energy (29% of that one).", "definitions": "A minimum counts if the guest has pulled none of the sheet's atoms from its place and lies within 3.4 Å of the defect's axis, or else only where no other was found. A landing is the lowest such one that an atom dropped from that side relaxed into, which can lie within the sheet, or at which the proposed paths stopped at over 1.8 Å from the middle on that side, if the way from there has the same top. A barrier is the path's top over that landing, so it leaves out the energy to get away again afterwards. The binding energy is the free atom's and the empty sheet's, less that of the deepest minimum that counts, which needn't lie on the path. A height is over the sheet's middle plane, as that lies about the atom. The solid metal is antiferromagnetic bcc Cr.", "empty_sheet": {"cell": "Pt16S31", "unstrained_lattice_constant_A": 3.524, "faces_are_alike": false, "widest_straight_channel_radius_to_the_nuclei_A": 1.98, "cell_moment_muB": {"r²SCAN+rVV10": 0.0, "HSE06+rVV10": 0.0, "rev-vdW-DF2": 0.0, "RPBE": 0.0}, "highest_filled_and_lowest_empty_level_from_the_upper_vacuum_eV": {"r²SCAN+rVV10": [-6.29, -5.02], "HSE06+rVV10": [-6.51, -4.86]}, "about": "This is the lowest form that was found from starts near the plain cut. One whose atoms have hopped to other sites could be lower.", "largest_move_as_the_opening_relaxed_A": 0.09}, "free_atom_moment_muB": {"r²SCAN+rVV10": 6.0, "HSE06+rVV10": 6.0, "rev-vdW-DF2": 6.0, "RPBE": 6.0}, "outcome": "On the way from below the atom meets a trap, out of which it has to climb about 2.8 eV in r²SCAN+rVV10, more than the barrier from that side. In r²SCAN+rVV10 the cell's moment is 4 μB at the upper landing and 2 at the top, so the barrier assumes that the spin changes freely on the way.", "energies": {"barrier_from_above_eV": {"r²SCAN+rVV10": 2.12, "HSE06+rVV10": 2.49, "rev-vdW-DF2": 1.81, "RPBE": 1.94}, "barrier_from_below_eV": {"r²SCAN+rVV10": 1.84, "HSE06+rVV10": 2.25, "rev-vdW-DF2": 1.6, "RPBE": 1.86}, "binding_energy_eV": {"r²SCAN+rVV10": 3.33, "HSE06+rVV10": 3.23, "rev-vdW-DF2": 3.21, "RPBE": 2.5}, "top_over_the_free_atom_eV": {"r²SCAN+rVV10": -1.21, "HSE06+rVV10": -0.74, "rev-vdW-DF2": -1.4, "RPBE": -0.56}, "deepest_minimum_over_the_solid_metal_eV": {"r²SCAN+rVV10": 0.42}, "top_over_the_solid_metal_eV": {"r²SCAN+rVV10": 2.54}, "deepest_minimum_over_an_adatom_on_the_perfect_sheet_eV": {"r²SCAN+rVV10": -1.41, "HSE06+rVV10": -1.56, "rev-vdW-DF2": -1.33, "RPBE": -1.16}, "top_over_an_adatom_on_the_perfect_sheet_eV": {"r²SCAN+rVV10": 0.7, "HSE06+rVV10": 0.93, "rev-vdW-DF2": 0.47, "RPBE": 0.78}}, "agreement": {"barrier_from_above": "The 4 functionals span 0.68 eV (32% of r²SCAN+rVV10's value), and agree on the sign.", "binding_energy": "The 4 functionals span 0.83 eV (25% of r²SCAN+rVV10's value), and agree on the sign.", "top_over_the_free_atom": "The 4 functionals span 0.84 eV (69% of r²SCAN+rVV10's value), and agree on the sign."}, "rates": {"about": "log₁₀ of the passages a second of an atom at the upper landing, by Arrhenius's law with an assumed, and not calculated, attempt frequency of 10¹³ per second. It leaves out getting away on the far side, and the atom's leaving by easier ways.", "at_100_C": {"r²SCAN+rVV10": -15.6, "HSE06+rVV10": -20.6, "rev-vdW-DF2": -11.4, "RPBE": -13.2, "spread_in_decades": 9.2}, "at_400_C": {"r²SCAN+rVV10": -2.9, "HSE06+rVV10": -5.6, "rev-vdW-DF2": -0.6, "RPBE": -1.5, "spread_in_decades": 5.1}}, "landing_from_above": {"height_A": 1.49, "nearest_neighbours_A": {"Pt": [2.5, 2.51, 2.62]}, "guest_hirshfeld_moment_muB": 3.94, "guest_bader_charge_e": 0.98, "largest_move_of_a_sheet_atom_A": 0.19, "cell_moment_muB": {"r²SCAN+rVV10": 4.0, "HSE06+rVV10": 4.0, "rev-vdW-DF2": 4.0, "RPBE": 4.0}, "highest_filled_and_lowest_empty_level_from_the_upper_vacuum_eV": {"r²SCAN+rVV10": [-5.7, -5.44], "HSE06+rVV10": [-5.98, -5.28]}}, "landing_from_below": {"height_A": -2.31, "nearest_neighbours_A": {"S": [2.25, 2.46, 2.46], "Pt": [2.56]}, "guest_hirshfeld_moment_muB": 3.87, "guest_bader_charge_e": 1.09, "sheet_bonds_opened": ["Pt–S from 2.40 to 3.27 Å"], "largest_move_of_a_sheet_atom_A": 0.63, "cell_moment_muB": {"r²SCAN+rVV10": 4.0, "HSE06+rVV10": 4.0, "rev-vdW-DF2": 4.0, "RPBE": 4.0}, "highest_filled_and_lowest_empty_level_from_the_upper_vacuum_eV": {"r²SCAN+rVV10": [-5.86, -5.2], "HSE06+rVV10": [-6.16, -5.02]}}, "top_of_the_path": {"height_A": 0.36, "nearest_neighbours_A": {"Pt": [2.34, 2.38, 2.41], "S": [2.34]}, "guest_hirshfeld_moment_muB": 2.9, "guest_bader_charge_e": 1.16, "sheet_bonds_opened": ["Pt–S from 2.34 to 3.13 Å"], "sheet_bonds_made": ["Pt–Pt from 3.55 to 2.84 Å"], "largest_move_of_a_sheet_atom_A": 0.73, "cell_moment_muB": {"r²SCAN+rVV10": 2.0, "HSE06+rVV10": 2.0, "rev-vdW-DF2": 2.0, "RPBE": 2.0}, "highest_filled_and_lowest_empty_level_from_the_upper_vacuum_eV": {"r²SCAN+rVV10": [-5.83, -5.29], "HSE06+rVV10": [-6.25, -5.26]}, "energy_of_bending_the_sheet_alone_eV": 3.13}, "lower_minimum_with_an_atom_of_the_sheet_out_of_its_place": {"under_the_deepest_that_counts_eV": 0.68, "height_A": -0.24, "from_the_axis_A": 2.27, "nearest_neighbours_A": {"S": [2.32, 2.33, 2.4, 2.41, 2.44], "Pt": [2.42]}, "sheet_bonds_opened": ["Pt–S from 2.34 to 3.18 Å", "Pt–S from 2.39 to 3.20 Å", "Pt–S from 2.40 to 4.73 Å", "Pt–S from 2.34 to 3.27 Å", "Pt–S from 2.39 to 3.24 Å"], "sheet_bonds_made": ["Pt–Pt from 3.43 to 2.55 Å", "Pt–Pt from 3.43 to 2.56 Å"]}, "path": {"about": "From above to below, in r²SCAN+rVV10, without the finer mesh. Energies count from the landing from above, and the images' include the smearing's entropy.", "steps": [{"minimum_eV": 0.0, "height_A": 1.49, "nearest_neighbours_A": {"Pt": [2.5, 2.51, 2.62]}}, {"hop": "climbed", "top_eV": 2.11, "images_height_A": [1.49, 1.01, 0.36, -0.22, -0.15, -0.35, -0.56], "images_eV": [0.0, 0.71, 2.11, 1.66, 1.01, 0.75, 0.26], "images_cell_moment_muB": [4.0, 4.0, 2.0, 2.0, 2.0, 4.0, 2.0]}, {"minimum_eV": 0.26, "height_A": -0.56, "nearest_neighbours_A": {"S": [2.21, 2.21, 2.23], "Pt": [2.3]}}, {"hop": "not climbed, as it looked far lower than the highest"}, {"minimum_eV": -0.68, "height_A": -0.24, "nearest_neighbours_A": {"S": [2.32, 2.33, 2.4, 2.41, 2.44], "Pt": [2.42]}}, {"hop": "climbed", "top_eV": 0.79, "images_height_A": [-0.24, -0.71, -1.28, -1.21, -1.11], "images_eV": [-0.68, -0.16, 0.68, 0.79, 0.72], "images_cell_moment_muB": [2.0, 2.0, 4.0, 4.0, 4.0]}, {"minimum_eV": 0.72, "height_A": -1.11, "nearest_neighbours_A": {"S": [2.23, 2.24, 2.38, 2.53], "Pt": [2.56, 2.64, 2.64]}}, {"hop": "climbed", "top_eV": 0.79, "images_height_A": [-1.11, -1.21, -1.59, -2.05, -2.31], "images_eV": [0.72, 0.79, 0.76, 0.63, 0.27], "images_cell_moment_muB": [4.0, 4.0, 4.0, 4.0, 4.0]}, {"minimum_eV": 0.27, "height_A": -2.31, "nearest_neighbours_A": {"S": [2.25, 2.46, 2.46], "Pt": [2.56]}}], "crosses_this_far_from_the_axis_A": 0.8, "higher_paths_tops_eV": [2.13, 2.13]}, "structures": {"about": "Cartesian positions in Å, from r²SCAN+rVV10, of the guest and of 24 of the sheet's atoms about its way.", "cell": [[14.094, 0.0, 0.0], [-7.047, 12.206, 0.0], [0.0, 0.0, 16.0]], "empty": ["Pt -1.71 0.99 -0.07", "S -1.75 -1.01 -1.29", "S -1.72 3.00 1.23", "S -3.53 2.04 -1.23", "Pt 1.75 -5.07 0.02", "Pt 0.00 -1.98 -0.07", "S 1.73 -2.99 1.23", "S 0.00 -4.08 -1.23", "Pt 1.71 0.99 -0.07", "S 3.46 -0.01 1.23", "S 1.75 -1.01 -1.29", "Pt 0.00 4.06 -0.02", "S 1.72 3.00 1.23", "S 0.00 2.02 -1.29", "Pt 3.51 -2.03 -0.02", "S 3.51 -4.07 -1.25", "S 3.53 2.04 -1.23", "Pt -5.26 1.01 0.02", "S -3.46 -0.01 1.23", "S -5.28 -1.01 -1.25", "Pt -1.75 -5.07 0.02", "Pt -3.51 -2.03 -0.02", "S -1.73 -2.99 1.23", "S -3.51 -4.07 -1.25"], "landing_from_above": ["Cr -0.07 -0.05 1.47", "Pt -1.75 1.04 -0.03", "S -1.73 -1.00 -1.24", "S -1.75 3.04 1.24", "S -3.66 2.11 -1.32", "Pt 1.76 -5.10 0.01", "Pt 0.02 -2.04 -0.03", "S 1.75 -3.04 1.24", "S -0.01 -4.24 -1.33", "Pt 1.76 1.02 -0.05", "S 3.48 -0.01 1.25", "S 1.75 -1.01 -1.25", "Pt 0.00 4.07 -0.01", "S 1.73 3.03 1.25", "S 0.00 2.03 -1.25", "Pt 3.52 -2.04 -0.01", "S 3.52 -4.07 -1.25", "S 3.59 2.07 -1.26", "Pt -5.28 1.02 0.02", "S -3.48 0.01 1.24", "S -5.28 -1.01 -1.23", "Pt -1.76 -5.09 0.02", "Pt -3.51 -2.03 0.00", "S -1.73 -3.03 1.24", "S -3.51 -4.06 -1.24"], "landing_from_below": ["Cr 0.00 -2.40 -2.28", "Pt -1.72 1.06 -0.03", "S -1.69 -0.99 -1.18", "S -1.73 3.04 1.27", "S -3.57 2.07 -1.23", "Pt 1.75 -5.10 -0.08", "Pt 0.00 -1.87 0.22", "S 1.72 -3.07 1.23", "S 0.00 -4.56 -1.64", "Pt 1.72 1.06 -0.03", "S 3.46 0.01 1.26", "S 1.69 -0.99 -1.18", "Pt 0.00 4.10 0.02", "S 1.73 3.04 1.27", "S 0.00 2.07 -1.23", "Pt 3.50 -2.04 0.00", "S 3.52 -4.05 -1.28", "S 3.57 2.07 -1.23", "Pt -5.26 1.01 0.04", "S -3.46 0.01 1.26", "S -5.27 -1.01 -1.23", "Pt -1.75 -5.10 -0.08", "Pt -3.50 -2.04 0.00", "S -1.72 -3.07 1.23", "S -3.52 -4.05 -1.28"], "top_of_the_path": ["Cr -0.21 -0.33 0.36", "Pt -1.98 1.20 -0.06", "S -1.81 -0.80 -1.29", "S -1.83 3.13 1.24", "S -3.78 2.26 -1.42", "Pt 1.76 -5.04 0.09", "Pt 0.28 -2.61 0.17", "S 2.01 -3.10 1.53", "S -0.10 -4.28 -1.42", "Pt 1.76 0.98 -0.13", "S 3.50 0.05 1.22", "S 1.79 -1.21 -1.19", "Pt -0.02 4.07 -0.01", "S 1.73 2.96 1.16", "S -0.07 2.05 -1.28", "Pt 3.62 -2.05 0.11", "S 3.55 -4.06 -1.16", "S 3.66 2.10 -1.37", "Pt -5.32 1.06 -0.04", "S -3.57 0.07 1.24", "S -5.24 -1.00 -1.24", "Pt -1.81 -5.16 -0.02", "Pt -3.45 -2.00 -0.01", "S -1.72 -3.15 1.28", "S -3.52 -4.06 -1.25"]}, "run_times": ["relaxation with r²SCAN+rVV10 in our DFT code (3 atoms): 8 s on 8 vCPUs (AMD EPYC).", "starting structures, relaxed by the learned potential PET-MAD-S 1.6 (47 atoms): 30 s on 4 vCPUs (AMD EPYC).", "r²SCAN+rVV10 relaxations in our DFT code, with searches for lower electronic states, 29 runs (47 to 48 atoms): 68 to 760 s each on 16 vCPUs (AMD EPYC, Intel Xeon, Intel Xeon Platinum 8488C).", "a search for resting places and paths, by the learned potential PET-MAD-S 1.6 (48 atoms): 950 s on 8 vCPUs (AMD EPYC).", "r²SCAN+rVV10 climbing elastic band in our DFT code, with a search for lower electronic states at its top, 6 runs (48 atoms): 1,193 to 2,567 s each on 16 vCPUs (AMD EPYC, Intel Xeon).", "single points in our DFT code, with searches for lower electronic states, by r²SCAN+rVV10, rev-vdW-DF2, RPBE, 5 runs (1 to 48 atoms): 74 to 3,249 s each on 16 vCPUs (AMD EPYC, Intel Xeon).", "HSE06+rVV10 single point in our DFT code, started from r²SCAN+rVV10's, with searches for lower electronic states, 3 runs (48 atoms): 27 to 40 s each on one H100.", "single points in our DFT code, with searches for lower electronic states, by r²SCAN+rVV10 (47 atoms): 397 s on 16 vCPUs (AMD EPYC 9755).", "HSE06+rVV10 single point in our DFT code, started from r²SCAN+rVV10's, with searches for lower electronic states, 2 runs (1 to 47 atoms): 19 to 29 s each on one H200.", "r²SCAN+rVV10 relaxation of the solid metal in our DFT code (2 atoms): 27 s on 8 vCPUs (AMD EPYC)."]}